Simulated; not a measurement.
{"formula": "C7H8Br3N", "space_group": "P2_1/c", "property": "spin–orbit splittings at the band edges", "method": {"name": "r²SCAN with spin–orbit coupling", "program": "dft", "known_error": "In our tests on 11 semiconductors with no atom heavier than tellurium, r²SCAN's split-off energies were typically 5% under the measured ones (in Carrier and Wei, arXiv:cond-mat/0403409), while its gaps are usually too narrow, and its spin splittings have had only one test against measurement (Sakano et al., arXiv:1205.3005)."}, "notes": ["The bands, and so the gap, were made self-consistent with spin–orbit coupling, with no atom moved.", "The crystal has an inversion, which with time reversal keeps every level twofold, so no band's spins are split.", "Coordinates of k are in the reciprocal axes of the conventional cell.", "The remaining notes are on the crystal's structure and ground state.", "In a crystal of molecules, the gap in r²SCAN+rVV10 was typically 35 to 45% narrower than by G₀W₀ in our tests."], "structure": {"cell": {"a": 7.406, "b": 14.937, "c": 8.618, "beta": 98.84}, "sites": [["C", "4e", 0.0046, 0.1769, 0.3296], ["C", "4e", 0.1061, 0.609, 0.2412], ["C", "4e", 0.1998, 0.166, 0.3933], ["C", "4e", 0.2473, 0.7224, 0.7016], ["C", "4e", 0.2906, 0.6258, 0.2897], ["C", "4e", 0.3048, 0.6285, 0.6846], ["C", "4e", 0.3619, 0.7105, 0.2703], ["H", "4e", 0.0177, 0.1911, 0.8971], ["H", "4e", 0.0478, 0.5439, 0.2577], ["H", "4e", 0.2115, 0.5902, 0.5997], ["H", "4e", 0.2618, 0.1119, 0.3359], ["H", "4e", 0.2755, 0.2284, 0.3941], ["H", "4e", 0.3792, 0.573, 0.3441], ["H", "4e", 0.445, 0.623, 0.6618], ["H", "4e", 0.5048, 0.725, 0.3108], ["N", "4e", 0.0701, 0.742, 0.6531], ["Br", "4e", 0.2145, 0.1318, 0.6176], ["Br", "4e", 0.2317, 0.0945, 0.9929], ["Br", "4e", 0.3006, 0.5683, 0.8875]], "relaxed_in": "r²SCAN+rVV10", "starting_structure": "a measured one from the Crystallography Open Database"}, "values": {"r²SCAN_gap_without_the_coupling_eV": 2.58, "r²SCAN_gap_with_the_coupling_eV": 2.49, "valence_top_at": "near k = (0.12, 0, −0.29)", "conduction_bottom_at": "zone-boundary point k = (0.5, 0, 0)", "valence_spin_splitting_meV": 0, "valence_spin_splitting_coefficient_α_eV_Å": 0, "conduction_spin_splitting_meV": 0, "conduction_spin_splitting_coefficient_α_eV_Å": 0}, "ground_state": {"method": "r²SCAN+rVV10", "program": "dft", "energy_above_hull_meV_per_atom": 160, "magnetic_order": "none"}, "notes_on_the_results": {"notes": ["Without the coupling, neither edge is a threefold level that lies clear of the other bands, so no split-off energy is given."]}, "run_times": {"this_property": ["r²SCAN single point, 2 runs (76 atoms): 14 s (12 k-points) and 39 s (40 k-points) on 16 vCPUs (Intel Xeon).", "r²SCAN single point with band energies, 2 runs (76 atoms, 12 k-points): 31 s (bands at 29 k-points) and 38 s (bands at 49 k-points) on 16 vCPUs (Intel Xeon).", "r²SCAN+SOC single point with band energies (76 atoms, 12 k-points, with a search for the band edges over many further k-points): 52 s on 16 vCPUs (Intel Xeon).", "Together these used 46 vCPU-minutes."]}}